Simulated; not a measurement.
{"formula": "LiBa2CuH6", "space_group": "Fm-3m", "property": "orbital make-up of the electronic states", "method": {"name": "r²SCAN, with Löwdin's projections of the states", "program": "our DFT code", "known_error": "In our tests on 61 crystals, our DFT code and VASP agreed within 0.05 eV on a centre and 1 point on a share nine times in ten, but another choice of orbitals often changes a share by 10 to 60% of itself, and typically moves a centre by 0.1 eV, or by 0.3 for an early metal's d and 0.7 for a metal's p."}, "notes": ["Our DFT code projects the states on free atoms' orbitals, made orthogonal by Löwdin's method, and our own script averages over energy, so counts and shares are approximate.", "A shell's centre is the mean energy of the middle 80% of its filled states, over all its element's atoms, and its marks are the means around their 10% and 90% points. Its count includes its share of the bonds, so a formally empty shell has one too.", "Energies are from the valence-band top, and states are counted down to −12 eV, or −17 for Ba 5p. A shell may have gaps between its marks, so its centre is a mean and needn't be a level. Weight in a distant band can pull a mark far out, and the centre too.", "The shares of the highest filled and the lowest empty state are means over any states that are degenerate with them. Those within 0.3 eV can differ, since a flatter band nearby can outweigh that state.", "The rest of the states lies in shells that aren't named, such as most elements' outer s, or in no orbital, as between the atoms. At the lowest empty state it is so large that the named shells are a poor description. Most metals' empty p shells aren't projected on, so their neighbours' counts and shares take in part of that weight.", "The empty d shell of Ba is projected on for the shares, and not for the counts.", "The d shell of Ba is wide enough to take in part of the neighbours' states, so its weight in the filled states can be too high.", "These states are calculated without spin–orbit coupling, which would split Ba 5p.", "The remaining notes are on the crystal's structure and ground state.", "The gap in r²SCAN is typically 20 to 30% too narrow, by our tests."], "values": {"filled_shells": {"Ba 5p": {"electrons_per_atom": 6.0, "centre_eV": -13.83, "lower_mark_eV": -14.3, "upper_mark_eV": -12.8}, "Cu 3d": {"electrons_per_atom": 9.8, "centre_eV": -2.54, "lower_mark_eV": -4.4, "upper_mark_eV": -1.0}, "H 1s": {"electrons_per_atom": 1.5, "centre_eV": -4.21, "lower_mark_eV": -5.8, "upper_mark_eV": -1.6}}, "shares_within_0.3_eV_of_the_valence_band_top_percent": {"H 1s": 46, "Cu 3d": 41, "Ba 5d": 10, "the rest": 3}, "shares_within_0.3_eV_of_the_conduction_band_bottom_percent": {"Ba 5d": 69, "H 1s": 2, "Cu 3d": 1, "the rest": 28}, "shares_of_the_highest_filled_state_percent": {"H 1s": 56, "Cu 3d": 40, "the rest": 3}, "shares_of_the_lowest_empty_state_percent": {"the rest": 100}}, "structure": {"cell": {"a": 7.926}, "sites": [["Li", "4a", 0, 0, 0], ["Ba", "8c", 0.25, 0.25, 0.25], ["Cu", "4b", 0.5, 0.5, 0.5], ["H", "24e", 0.2635, 0, 0]], "relaxed_in": "r²SCAN", "starting_structure": "a calculated one from the Alexandria database"}, "ground_state": {"method": "r²SCAN", "program": "our DFT code", "energy_above_hull_meV_per_atom": 38, "magnetic_order": "none"}, "notes_on_the_results": {"notes": ["The highest energy at which Ba 5p holds most of the states is −13.36 eV, and the next band begins 5.75 eV above that."]}, "run_times": {"this_property": ["Our DFT code, r²SCAN single point with density of states, 2 runs (10 atoms, 6×6×6 k-mesh, 12×12×12 k-mesh for the density of states): 15 to 17 s each on 4 vCPUs (Intel Xeon).", "Of these, the runs added for the analysis of the shells (methods run: r²SCAN) used 60 vCPU-seconds.", "Of these, the runs added for the analysis of the band edges (methods run: r²SCAN) used 68 vCPU-seconds.", "A calculation may also rest on runs that weren't added for it."]}}